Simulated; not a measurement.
{"property": "adsorption energy", "adsorbate": "AcOH", "adsorbate_name": "acetic acid", "adsorbate_formula": "C2H4O2", "surface": "bare TiN(100)", "series": ["Adsorption of the carboxylic acids, RCOOH, on bare TiN(100), changing the group R", "Adsorption of AcOH on the bare (100) faces of cubic nitrides and carbides, changing the compound", "Adsorption of AcOH on the metals, nitrides and oxides that meet in selective deposition, changing the surface"], "definition": "The energy of the slab with one adsorbate, less those of the relaxed clean slab and the free adsorbate, so that a negative one means binding. It has no zero-point, thermal or spin–orbit term.", "method": "Plane-wave PAW DFT, with a dipole correction and Gaussian smearing of 0.2 eV, extrapolated to none. r²SCAN+rVV10 relaxed the slabs at a cutoff of 570 eV with a shifted 2×2 mesh, and their energies are single points with a Γ-centred 3×3 mesh. rev-vdW-DF2 and vdW-DF2 each relaxed the lowest structure and its references again, with no search of its own (so a looser form may be lower in it) and with the slab scaled to its own lattice, at 510 eV (570 for vdW-DF2). The free adsorbate is in a box, at Γ with 0.01 eV of smearing. The DFT code's cutoffs are the middle of a smooth edge, and its single points have its search for lower electronic states. The slab's runs have no spin.", "slab": "The slab was cut from the bulk crystal, with 4 atomic layers. The lowest 2 are held at the bulk's places. Its cell has 52 Ti and 52 N, and one adsorbate on one side, which is 0.86 per nm².", "search": "The learned potential PET-MAD with D3 and another learned potential proposed poses from 240 starts and 72 further moves. DFT took a few steps in 10 trials, and went on to relax 3. The search was for the whole molecule, and didn't look for its reactions, whose products may lie much lower. Starts were put in contact, so a barrier may lie between the gas and a structure here.", "known_errors": "Against 5 measured energies of small molecules on RuO₂, IrO₂ and TiN, r²SCAN+rVV10 failed our check. It missed them by 0.47 eV on average (41% of their mean), mostly binding too strongly. The other methods' errors in the energies were 31% in rev-vdW-DF2, 17% in vdW-DF2 and 36% in RPBE. Against the RPA on its own structures, on Cu, Ru, Mo and TiN, r²SCAN+rVV10 bound molecules more strongly by 0.42 eV on average (44%, in 38 cases), and atoms and radicals by 0.45 eV (12%, in 17). rev-vdW-DF2 did so by 21% and 13%. In 70 random cases, two searches that were at least as thorough as this one differed by over 0.05 eV in five (by up to 1.2 eV, or about 50%), and in a sixth only one of them found a minimum with the molecule whole. So a lower structure is missed in a few per cent or more. In 25 cases, 1.3 to 2 times the area moved the energy by 0.02 eV on average (1%), and 0.19 at most. On ten metallic faces two more held layers moved CO's and O's energies by 0.06 eV on average (2%), and by 0.13 at most. ", "adsorption_energy_eV": {"r²SCAN+rVV10": -1.21, "rev-vdW-DF2": -1.05, "vdW-DF2": -0.92}, "agreement": "The 3 functionals agree on the sign. They span 0.29 eV, or 24% of r²SCAN+rVV10's value.", "log10_of_the_desorption_rate_per_s": {"about": "Only an estimate, which takes the binding energy for the barrier. Its prefactor of 1e16 per second is assumed, and could be off by two or three powers of ten. Each 0.1 eV of error in the energy is about another, and r²SCAN+rVV10 mostly binds too strongly, so the true rate is probably higher, and may lie outside the range. A reaction may come first.", "150 °C": {"r²SCAN+rVV10": 2, "range_over_the_functionals": [2, 5]}, "300 °C": {"r²SCAN+rVV10": 5, "range_over_the_functionals": [5, 8]}}, "in_r²SCAN+rVV10": {"geometry": {"about": "A bond here is a distance within 0.4 Å of the sum of two covalent radii, or 0.3 Å with H.", "binding": "1 of its O is bonded to 1 Ti of the surface. It donates 1 hydrogen bond.", "bonds_to_the_surface": {"adsorbate O (which had bonds to 1 C) to surface Ti (which had 5 N among its neighbours)": {"ang": [2.17], "bond_index_ICOBI": [0.3]}}, "hydrogen_bonds_ang": [{"adsorbate O–H···N": 1.55}], "height_of_its_lowest_O_over_the_outermost_N_and_Ti_ang": 2.2, "its_most_changed_bonds_free_and_adsorbed_ang": {"O–H": [[0.968, 1.06]], "C–O": [[1.356, 1.306], [1.203, 1.235]], "C–C": [[1.496, 1.493]]}, "largest_move_in_the_slab_but_for_H_ang": {"Ti": 0.11}, "shortest_distance_to_its_periodic_images_ang": 8.44}, "parts_of_the_energy_eV": {"straining_the_slab": 0.14, "straining_the_adsorbate": 0.25, "joining_the_two_in_those_shapes": -1.6}, "rVV10's_term_within_the_whole_eV": -0.26, "bader_charges_e": {"net_on_the_adsorbate's_atoms": -0.11, "at_its_closest_bonds_before_and_after": {"adsorbate O (which had bonds to 1 C)": [-1.23, -1.27], "surface Ti (which had 5 N among its neighbours)": [1.84, 1.91]}}, "dipole_of_the_free_adsorbate_debye": 1.77, "work_function_clean_and_covered_eV": [2.78, 2.39], "d_band_centre_of_the_clean_site_from_the_fermi_level_eV": {"Ti": 0.83}, "other_relaxed_structures": [{"binding": "2 of its O are each bonded to 1 Ti of the surface; 1 of its C is bonded to 1 N of the surface.", "closest_bonds": ["adsorbate O (which had bonds to 1 C) to surface Ti (which had 5 N among its neighbours), 1.99 Å", "adsorbate O (which had bonds to 1 C and 1 H) to surface Ti (which had 5 N among its neighbours), 2.15 Å"], "energy_from_the_same_zero_eV": -1.03}], "structure": {"about": "In Å, from the slab's nearest atom, with z along the outward normal.", "cell_ang": [[10.77, 0.0, 0.0], [0.0, 10.77, 0.0], [0.0, 0.0, 27.0]], "adsorbate": ["C -1.61 -0.32 4.39", "C -1.34 -0.26 2.93", "O -2.23 -0.44 2.09", "O -0.10 -0.01 2.61", "H -1.03 -1.12 4.84", "H -2.67 -0.48 4.57", "H -1.29 0.61 4.86", "H -0.02 0.00 1.55"], "nearest_atoms_of_the_slab": ["N 0.00 0.00 0.00", "Ti -2.13 -0.42 -0.09", "Ti -0.43 2.10 -0.19", "Ti 0.40 -2.11 -0.19", "Ti 2.09 0.41 -0.20", "N -4.17 -0.84 -0.06", "N -2.51 1.67 -0.05", "N -1.67 -2.50 -0.05", "N 1.65 2.48 -0.04", "N 2.47 -1.66 -0.04", "Ti -3.74 -2.91 -0.19", "Ti -4.58 1.24 -0.19", "Ti -0.03 -0.01 -2.17"]}}, "as_the_other_functionals_relaxed_it": {"rev-vdW-DF2": {"lattice_longer_by_percent": 0.1, "bond_from_its_O_to_Ti_ang": 2.19}, "vdW-DF2": {"lattice_longer_by_percent": 2.5, "bond_from_its_O_to_Ti_ang": 2.25}}, "orbital_levels_from_the_vacuum_eV": {"about": "An empty level within 1.2 eV of the vacuum is left out.", "r²SCAN+rVV10": {"free_adsorbate": {"highest_filled": -6.82}}}, "runs_below": "They are those on the slab with its adsorbate, and any that ran out of memory. The references' had like inputs, and are left out with their warnings. The first steps were stopped after six on purpose, which the DFT code can call a failure.", "run_times": ["relaxations with a learned potential, and not DFT, 2 runs (112 atoms): 3 to 46 s each on one shared H100.", "anneals by molecular dynamics, and relaxations with a learned potential, and not DFT (112 atoms): 48 s on one shared H100.", "search for poses with the learned potential PET-MAD-S 1.6.0 and D3 (112 atoms): 1,196 s on 16 vCPUs (AMD EPYC).", "r²SCAN+rVV10 first steps from several poses in the DFT code, 3 runs (112 atoms): 363 to 1,101 s each on 8 vCPUs (AMD EPYC, Intel Xeon).", "r²SCAN+rVV10 relaxation, 3 runs (112 atoms): 128 to 450 s each on 8 vCPUs (AMD EPYC).", "r²SCAN+rVV10 single point, 2 runs (112 atoms): 184 to 324 s each on 16 vCPUs (AMD EPYC).", "run in the DFT code that needed more memory: 362 s on 8 vCPUs (AMD EPYC).", "rev-vdW-DF2 relaxation (112 atoms): 281 s on 8 vCPUs (AMD EPYC).", "rev-vdW-DF2 single point (112 atoms): 60 s on 16 vCPUs (AMD EPYC).", "vdW-DF2 relaxation (112 atoms): 374 s on 8 vCPUs (AMD EPYC).", "vdW-DF2 single point (112 atoms): 67 s on 16 vCPUs (AMD EPYC)."]}